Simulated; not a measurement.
{"formula": "Rb3Pa2USe6", "space_group": "C2/m", "property": "orbital make-up of the electronic states", "method": {"name": "r²SCAN+rVV10, with Löwdin's projections of the states", "program": "our DFT code", "known_error": "In our tests on 61 crystals, our DFT code and VASP agreed within 0.05 eV on a centre and 1 point on a share nine times in ten, but another choice of orbitals often changes a share by 10 to 60% of itself, and typically moves a centre by 0.1 eV, or by 0.3 for an early metal's d and 0.7 for a metal's p."}, "notes": ["Our DFT code projects the states on free atoms' orbitals, made orthogonal by Löwdin's method, and our own script averages over energy, so counts and shares are approximate.", "A shell's centre is the mean energy of the middle 80% of its filled states, over all its element's atoms, and its marks are the means around their 10% and 90% points. Its count includes its share of the bonds, so a formally empty shell has one too.", "Energies are from the Fermi level, and states are counted down to −12 eV, or −17 for Rb 4p, Pa 6d, U 6d and Se 4p. A shell may have gaps between its marks, so its centre is a mean and needn't be a level. Weight in a distant band can pull a mark far out, and the centre too.", "In reality the 5f states of Pa and U are much changed by spin–orbit coupling and by correlation, which are left out, so their figures are only a rough guide.", "Densities of states are of both spins, and are converged to about 5%, except beside narrow peaks and in dips. Those at the Fermi level are averaged over about 0.1 eV, so beside a steep edge they take in its tail.", "The empty d shell of Rb isn't projected on, though those of Ca, Sr and Ba are. So the other atoms' figures take in part of that weight, and can read up to about a fifth higher than they would beside one of those three.", "The rest of the states lies in shells that aren't named, such as most elements' outer s, or in no orbital, as between the atoms. Most metals' empty p shells aren't projected on, so their neighbours' counts and shares take in part of that weight.", "The d shells of Pa and U are wide enough to take in part of the neighbours' states, so their weight in the filled states and at the Fermi level can be too high.", "These states are calculated without spin–orbit coupling, which would split Rb 4p and Se 4p.", "The remaining notes are on the crystal's structure and ground state.", "Few compounds of Pa have been made, so a missing competing phase is likelier than usual.", "A partly filled 5f shell has several states in r²SCAN, and a calculation can end in one that is up to 0.1 eV per atom above the lowest, with another gap and another ranking of the magnetic orders.", "The ground state's moments on protactinium and uranium are the spins alone, without the orbital moments that spin–orbit coupling brings. The real moments on protactinium and uranium, and their order, may be quite different, or they may vanish.", "r²SCAN puts the filled 5f levels of protactinium and uranium too high and the empty ones too low, which can close a gap.", "r²SCAN+rVV10 can give a metal moments that are too large, or that the real one lacks, and can choose the wrong order."], "caution": "The crystal's structure or ground state is in some doubt; see the notes after the results.", "values": {"filled_shells": {"Rb 4p": {"electrons_per_atom": 6.0, "centre_eV": -12.63, "lower_mark_eV": -13.1, "upper_mark_eV": -12.4}, "Pa 6d": {"electrons_per_atom": 2.5, "centre_eV": null, "lower_mark_eV": null, "upper_mark_eV": -0.4}, "Pa 5f": {"electrons_per_atom": 1.9, "centre_eV": -0.91, "lower_mark_eV": -3.5, "upper_mark_eV": -0.1}, "U 6d": {"electrons_per_atom": 2.3, "centre_eV": null, "lower_mark_eV": null, "upper_mark_eV": -0.3}, "U 5f": {"electrons_per_atom": 3.0, "centre_eV": -0.91, "lower_mark_eV": -2.7, "upper_mark_eV": -0.7}, "Se 4p": {"electrons_per_atom": 4.6, "centre_eV": -3.77, "lower_mark_eV": -4.9, "upper_mark_eV": -3.0}}, "states_at_the_fermi_level_per_eV_per_atom": 0.59, "mean_states_per_eV_per_atom_in_ranges_from_the_fermi_level": {"−1.5 to 0 eV": 0.39, "−0.3 to 0 eV": 0.85, "0 to 0.3 eV": 0.42, "0 to 1.5 eV": 1.41}, "shares_at_the_fermi_level_percent": {"Pa 5f": 73, "Pa 6d": 10, "U 6d": 7, "U 5f": 3, "Se 4p": 3, "the rest": 3}, "states_at_the_fermi_level_per_eV_per_atom_of_its_element": {"Pa 6d": 0.35, "Pa 5f": 2.58, "U 6d": 0.53, "U 5f": 0.24, "Se 4p": 0.035}}, "structure": {"cell": {"a": 7.259, "b": 12.508, "c": 8.442, "beta": 106.5}, "sites": [["Rb", "2a", 0, 0, 0], ["Rb", "4g", 0, 0.3339, 0], ["Pa", "4h", 0, 0.1661, 0.5], ["U", "2d", 0, 0.5, 0.5], ["Se", "4i", 0.2327, 0, 0.7063], ["Se", "8j", 0.2368, 0.3316, 0.7056]], "relaxed_in": "r²SCAN+rVV10", "starting_structure": "a calculated one from the Alexandria database"}, "ground_state": {"method": "r²SCAN+rVV10", "program": "our DFT code", "energy_above_hull_meV_per_atom": 22, "magnetic_order": "antiferromagnetic", "kind_of_order_is_decided_in_this_method": false}, "notes_on_the_results": {"notes": ["Part of Pa 6d lies far down, among the s bands, which pull its lower mark down to −12.7 eV, and can pull its centre too, which comes out at −4.48 eV, so neither is given as a value.", "Part of U 6d lies far down, among the s bands, which pull its lower mark down to −12.5 eV, and can pull its centre too, which comes out at −4.31 eV, so neither is given as a value.", "Within 1.5 eV of the Fermi level the density of states, per eV and atom and averaged over about 0.1 eV, is highest (2.85) at +1.45 eV. Unaveraged, it is under 0.002, as in a gap or a very light band, from about −2.63 to −0.88 eV.", "The remaining notes are on the crystal's structure and ground state.", "The magnetic order is undecided, since the lowest states are too close to rank with confidence."]}, "run_times": {"this_property": ["Our DFT code, r²SCAN+rVV10 single point with density of states (24 atoms, 108 k-points, 484-point k-mesh for the density of states, spin-polarised): 16 min on 16 vCPUs (Intel Xeon)."]}}